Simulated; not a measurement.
{"formula": "Y4RhGa12", "space_group": "Im-3m", "property": "orbital make-up of the electronic states", "method": {"name": "r²SCAN, with Löwdin's projections of the states", "program": "our DFT code", "known_error": "In our tests on 61 crystals, our DFT code and VASP agreed within 0.05 eV on a centre and 1 point on a share nine times in ten, but another choice of orbitals often changes a share by 10 to 60% of itself, and typically moves a centre by 0.1 eV, or by 0.3 for an early metal's d and 0.7 for a metal's p."}, "notes": ["Our DFT code projects the states on free atoms' orbitals, made orthogonal by Löwdin's method, and our own script averages over energy, so counts and shares are approximate.", "A shell's centre is the mean energy of the middle 80% of its filled states, over all its element's atoms, and its marks are the means around their 10% and 90% points. Its count includes its share of the bonds, so a formally empty shell has one too.", "Energies are from the Fermi level, and states are counted down to −12 eV, or −17 for Y 4d, Ga 4s and Ga 4p. A shell may have gaps between its marks, so its centre is a mean and needn't be a level. Weight in a distant band can pull a mark far out, and the centre too.", "Densities of states are of both spins, and are converged to about 5%, except beside narrow peaks and in dips. Those at the Fermi level are averaged over about 0.1 eV, so beside a steep edge they take in its tail.", "The rest of the states lies in shells that aren't named, such as most elements' outer s, or in no orbital, as between the atoms. Most metals' empty p shells aren't projected on, so their neighbours' counts and shares take in part of that weight.", "The d shell of Y is wide enough to take in part of the neighbours' states, so its weight in the filled states and at the Fermi level can be too high."], "values": {"filled_shells": {"Y 4d": {"electrons_per_atom": 2.3, "centre_eV": -2.63, "lower_mark_eV": -6.8, "upper_mark_eV": -0.5}, "Rh 4d": {"electrons_per_atom": 8.3, "centre_eV": -2.68, "lower_mark_eV": -4.5, "upper_mark_eV": -1.1}, "Ga 4s": {"electrons_per_atom": 1.1, "centre_eV": -6.3, "lower_mark_eV": -9.6, "upper_mark_eV": -2.4}, "Ga 4p": {"electrons_per_atom": 2.0, "centre_eV": -3.27, "lower_mark_eV": -8.0, "upper_mark_eV": -0.7}}, "states_at_the_fermi_level_per_eV_per_atom": 0.27, "mean_states_per_eV_per_atom_in_ranges_from_the_fermi_level": {"−1.5 to 0 eV": 0.46, "−0.3 to 0 eV": 0.33, "0 to 0.3 eV": 0.22, "0 to 1.5 eV": 0.28}, "shares_at_the_fermi_level_percent": {"Ga 4p": 48, "Y 4d": 30, "Ga 4s": 12, "Rh 4d": 6, "the rest": 4}, "states_at_the_fermi_level_per_eV_per_atom_of_its_element": {"Y 4d": 0.35, "Rh 4d": 0.29, "Ga 4s": 0.048, "Ga 4p": 0.19}}, "structure": {"cell": {"a": 8.561}, "sites": [["Y", "8c", 0.25, 0.25, 0.25], ["Rh", "2a", 0, 0, 0], ["Ga", "12d", 0.25, 0, 0.5], ["Ga", "12e", 0.2925, 0, 0]], "relaxed_in": "r²SCAN", "starting_structure": "a calculated one from the Alexandria database"}, "ground_state": {"method": "r²SCAN", "program": "our DFT code", "energy_above_hull_meV_per_atom": 14, "magnetic_order": "none"}, "notes_on_the_results": {"notes": ["Within 1.5 eV of the Fermi level the density of states, per eV and atom and averaged over about 0.1 eV, is highest (0.70) at −1.20 eV. It stays above half of that from −2.93 to −0.18 eV, which reaches beyond those 1.5 eV. Within 1.5 eV of the Fermi level it is lowest (0.20) at +0.20 eV."]}, "run_times": {"this_property": ["Our DFT code, r²SCAN single point with density of states (17 atoms, 6×6×6 k-mesh, 11×11×11 k-mesh for the density of states): 19 s on 16 vCPUs (AMD EPYC)."]}}